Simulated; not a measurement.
{"formula": "Pt2RhAl", "space_group": "Cmmm", "property": "electric field gradients and quadrupole couplings", "method": {"name": "r²SCAN", "program": "dft", "known_error": "These runs use's own PAW data, which differ from the ground state's."}, "notes": ["The gradients are for atoms at rest. Vzz is the tensor's principal value of largest size. A coupling is the size of eQVzz/h, for the isotope's tabulated quadrupole moment Q (Stone, IAEA, INDC(NDS)-0833, 2021).", "Spin–orbit coupling is left out, which can move the gradients at and beside Pt. In our tests it moved some heavy elements' by next to nothing, and Bi's in Bi₂Se₃ by over half.", "We haven't compared a gradient at Pt with measurement, so the known error doesn't cover it."], "caution": "Some of these results are doubtful; see the notes after them.", "values": {"sites": {"Pt": {"Vzz_1e21_V_per_m2": 11.3, "asymmetry": 0.84, "Vzz_axis": "at 33° to its shortest bond (to Al)"}, "Rh": {"Vzz_1e21_V_per_m2": 5.09, "asymmetry": 0.65}, "Al": {"Vzz_1e21_V_per_m2": 0.88, "asymmetry": 0.06, "isotope": "27Al", "quadrupole_coupling_size_MHz": 3.1, "highest_NQR_line_MHz": 0.93}}}, "structure": {"cell": {"a": 5.457, "b": 7.519, "c": 2.805}, "sites": [["Pt", "4e", 0.25, 0.25, 0], ["Rh", "2c", 0.5, 0, 0.5], ["Al", "2d", 0, 0, 0.5]], "relaxed_in": "r²SCAN", "starting_structure": "a calculated one from the Alexandria database"}, "ground_state": {"method": "r²SCAN", "program": "dft", "energy_above_hull_meV_per_atom": 74, "magnetic_order": "none"}, "notes_on_the_results": {"notes": ["By Löwdin's projections in the DFT code, Pt's d orbitals hold 8.95 electrons, and dxy + dx²−y² − (dxz + dyz)/2 − dz² is −0.03, with z along the axis of Vzz. These counts move charge from anions to cations, so they compare only between sites with like neighbours, and to about 0.03 electron. A positive imbalance makes Vzz more positive, but uneven p orbitals, which aren't counted, often outweigh it.", "The gradient at Pt is what is left of large parts that cancel.", "At Rh and Al, a coarser mesh of k-points may change the gradient by up to a quarter, or by 0.04 × 10²¹ V/m² where it is small.", "Where the asymmetry is near 1, Vzz's sign and axis say little.", "The remaining notes are on the crystal's structure and ground state.", "Another structure of this formula, one from Alexandria in space group Fmmm, lies 65 meV per atom below the crystal."]}, "run_times": {"this_property": ["r²SCAN single point with electric field gradients (4 atoms, 17,640 k-points): 2.7 min on 4 vCPUs (Intel Xeon).", "r²SCAN single point with electric field gradients on a coarser k-mesh as a check (4 atoms, 6,750 k-points): 54 s on 4 vCPUs (Intel Xeon).", "r²SCAN single point (4 atoms, 3,456 k-points): 16 s on 4 vCPUs (AMD EPYC).", "Together these used 15 vCPU-minutes."]}}